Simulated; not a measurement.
{"formula": "KReBr6", "space_group": "C2/c", "property": "relaxed structure and formation energy", "method": {"name": "r²SCAN+rVV10", "program": "dft"}, "notes": ["A learned potential took the relaxation's first steps, and DFT finished it. No distortion of lower symmetry was looked for, except any that an order of spins or orbitals brings, so the crystal may be unstable against one.", "The values with spin–orbit coupling rest on a further run, with no atom moved and the spins started along c. All the others leave it out.", "The hull is built from a list of measured and predicted phases of these elements, in the same method. Most of those were relaxed by a learned potential and then loosely by DFT, which in a few left the potential's cell as it was.", "In our tests the cohesive energies of 22 transition metals missed by 0.4 eV per atom on average, and a compound carries its elements' errors in proportion.", "The states at the Fermi level are averaged over about 0.1 eV.", "A label such as Br1 counts that element's sites, in the structure's order.", "The formation energy is relative to bcc K, hcp Re and solid Br₂.", "Our list of phases has no other structure of this formula, so none was compared.", "Without a U, r²SCAN+rVV10 can turn an insulating oxide or halide with moments into a metal.", "The magnetic orders were compared without spin–orbit coupling, which is strong on Re, and can change which is lowest.", "r²SCAN+rVV10 can give a metal moments that are too large, or that the real one lacks, and can choose the wrong order."], "caution": "Some of these results are doubtful; see the notes after them.", "values": {"formation_energy_eV_per_atom": -0.779, "energy_above_hull_meV_per_atom": 16, "cohesive_energy_eV_per_atom": 3.01, "band_gap_eV": 0.0, "states_at_fermi_level_per_eV_per_atom": 0.35, "unenhanced_sommerfeld_coefficient_mJ_per_K2_per_mol_of_atoms": 0.82, "density_g_per_cm3": 4.82, "volume_Å3_per_atom": 30.38, "magnetic_order": "ferromagnetic", "kind_of_order_is_decided_in_this_method": false, "net_moment_μB_per_formula_unit": 2.0, "formation_energy_with_spin_orbit_eV_per_atom": -0.774, "band_gap_with_spin_orbit_eV": 0.0, "states_at_fermi_level_with_spin_orbit_per_eV_per_atom": 0.38, "dimensions_of_bonding": 3, "is_polar": false, "nearest_neighbours_Å": {"Re–Br": 2.46, "K–Br": 3.3}, "neighbours": {"K": "10 Br at 3.30 to 3.49 Å", "Re": "6 Br (2 at 2.46, 2 at 2.48 and 2 at 2.51 Å) [ReBr₆ octahedron]", "Br1": "1 Re at 2.46 Å and 1 K at 3.35 Å", "Br2": "1 Re at 2.48 Å and 2 K at 3.30 and 3.49 Å", "Br3": "1 Re at 2.51 Å and 2 K at 3.32 and 3.48 Å"}, "lowest_mixture_of_other_formulas": [{"formula": "K2ReBr6", "space_group": "C2/m", "share_of_atoms": 0.562, "formation_energy_eV_per_atom": -1.178, "structure_is_from": "OQMD"}, {"formula": "ReBr5", "space_group": "P-1", "share_of_atoms": 0.375, "formation_energy_eV_per_atom": -0.356, "structure_is_from": "OQMD"}, {"formula": "Br2", "share_of_atoms": 0.062}], "energy_above_that_mixture_meV_per_atom": 16}, "structure": {"cell": {"a": 9.917, "b": 8.54, "c": 11.557, "beta": 96.76}, "sites": [["K", "4e", 0, 0.5102, 0.25], ["Re", "4c", 0.25, 0.25, 0], ["Br", "8f", 0.0207, 0.1689, 0.9174], ["Br", "8f", 0.1788, 0.4717, 0.5082], ["Br", "8f", 0.1887, 0.2009, 0.2013]], "relaxed_in": "r²SCAN+rVV10", "before_relaxation": {"source": "a calculated one from the Alexandria database", "space_group": "C2/c", "cell": {"a": 10.222, "b": 9.282, "c": 11.854, "beta": 95.25}, "sites": [["K", "4e", 0, 0.5136, 0.25], ["Re", "4c", 0.25, 0.25, 0], ["Br", "8f", 0.023, 0.1822, 0.9282], ["Br", "8f", 0.1844, 0.49, 0.5086], ["Br", "8f", 0.1936, 0.2122, 0.2]]}}, "notes_on_the_results": {"notes": ["The magnetic order is undecided, since the lowest states are too close to rank with confidence."], "on_the_method": {"known_error": "On compounds with a large volume per atom in our tests, it missed measured formation enthalpies by 0.06 eV per atom and volumes by 1.7% on average. Its competing phases and elements may have used any of our builds. Put on one zero, their energies agreed within 0.13 meV per atom in nine of ten, but about one magnetic run in fifty ended in another state."}}, "run_times": {"relaxation_and_ground_state": ["The learned potential PET-MAD, first guess at the structure, which DFT may not use (16 atoms): 13 s on 4 vCPUs (AMD EPYC).", "r²SCAN+rVV10 single point (16 atoms, 18 k-points, spin-polarised): 27 s on 4 vCPUs (Intel Xeon).", "r²SCAN+rVV10 single point, 24 runs: from 6 s (16 atoms, 75 k-points, light settings) to 2.6 min (64 atoms, 24 k-points, spin-polarised, light settings) on 16 vCPUs, summing to 14 min.", "r²SCAN+rVV10 relaxation (16 atoms, 96 k-points, spin-polarised, 6 steps): 23 s on 16 vCPUs (AMD EPYC).", "r²SCAN+rVV10 single point with band energies, 3 runs (16 atoms, 200 k-points, spin-polarised): from 27 s to 1.7 min (both of those: bands at 15 k-points) on 16 vCPUs, summing to 3.0 min.", "r²SCAN+rVV10 single point with density of states (16 atoms, 48 k-points, 384-point k-mesh for the density of states, spin-polarised): 21 s on 16 vCPUs (AMD EPYC).", "r²SCAN+rVV10+SOC single point with density of states (16 atoms, 48 k-points, 384-point k-mesh for the density of states): 89 s on 16 vCPUs (AMD EPYC).", "Together these used 5.1 vCPU-hours."]}}